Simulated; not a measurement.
{"formula": "Cs3CeY2Te6", "space_group": "C2/m", "property": "relaxed structure and formation energy", "method": {"name": "r²SCAN+rVV10", "program": "dft", "known_error": "On compounds with a large volume per atom in our tests, it missed measured formation enthalpies by 0.06 eV per atom and volumes by 1.7% on average. Its competing phases and elements may have used any of our builds. Put on one zero, their energies agreed within 0.13 meV per atom in nine of ten, but about one magnetic run in fifty ended in another state."}, "notes": ["A learned potential took the relaxation's first steps, and DFT finished it. No distortion of lower symmetry was looked for, except any that an order of spins or orbitals brings, so the crystal may be unstable against one.", "The values with spin–orbit coupling rest on a further run, with no atom moved and the spins started along c. All the others leave it out.", "The hull is built from a list of measured and predicted phases of these elements, in the same method. Most of those were relaxed by a learned potential and then loosely by DFT, which in a few left the potential's cell as it was.", "In our tests the cohesive energies of 22 transition metals missed by 0.4 eV per atom on average, and a compound carries its elements' errors in proportion.", "A label such as Cs1 counts that element's sites, in the structure's order.", "The formation energy is relative to bcc Cs, fcc Ce, hcp Y (ferromagnetic in r²SCAN+rVV10, unlike the real metal; the moments lower that metal by about 40 meV per Y atom) and trigonal Te.", "Our list of phases has no other structure of this formula, so none was compared.", "r²SCAN leaves the 4f electron of trivalent Ce at the Fermi level, which can make an insulator a metal. A partly filled 4f shell has several states in r²SCAN, and a calculation can end in one that is up to 0.1 eV per atom above the lowest.", "r²SCAN+rVV10 can choose the wrong magnetic order, or give one to a crystal that really has none.", "The moment on Ce is the spin alone, without the orbital moment, which opposes the spin and is usually larger."], "caution": "Some of these results are doubtful; see the notes after them.", "values": {"formation_energy_eV_per_atom": -1.672, "energy_above_hull_meV_per_atom": 3, "cohesive_energy_eV_per_atom": 4.2, "band_gap_eV": 0.98, "gap_is_direct": true, "least_direct_gap_eV": 0.98, "density_g_per_cm3": 5.13, "volume_Å3_per_atom": 39.95, "magnetic_order": "ferromagnetic", "kind_of_order_is_decided_in_this_method": false, "net_moment_μB_per_formula_unit": 1.0, "formation_energy_with_spin_orbit_eV_per_atom": -1.664, "band_gap_with_spin_orbit_eV": 0.92, "dimensions_of_bonding": 3, "is_polar": false, "nearest_neighbours_Å": {"Y–Te": 3.11, "Ce–Te": 3.2, "Cs–Te": 3.74}, "neighbours": {"Cs1": "6 Te (2 at 3.74 and 4 at 3.81 Å)", "Cs2": "6 Te (2 at 3.76, 2 at 3.79 and 2 at 3.81 Å)", "Ce": "6 Te at 3.20 Å [CeTe₆ octahedron, angles 86 to 94°]", "Y": "6 Te (4 at 3.11 and 2 at 3.12 Å) [YTe₆ octahedron, angles 85 to 93°]", "Te1": "2 Y at 3.11 Å, 1 Ce at 3.20 Å and 3 Cs (1 at 3.74 and 2 at 3.79 Å)", "Te2": "2 Y at 3.11 and 3.12 Å, 1 Ce at 3.20 Å and 3 Cs (1 at 3.76 and 2 at 3.81 Å)"}, "lowest_mixture_of_other_formulas": [{"formula": "CsYTe2", "space_group": "P6_3/mmc", "share_of_atoms": 0.667, "formation_energy_eV_per_atom": -1.673, "structure_is_by_analogy": true}, {"formula": "CsCeTe2", "space_group": "R-3m", "share_of_atoms": 0.333, "formation_energy_eV_per_atom": -1.679, "structure_is_by_analogy": true}], "energy_above_that_mixture_meV_per_atom": 3}, "structure": {"cell": {"a": 7.907, "b": 13.695, "c": 9.239, "beta": 106.58}, "sites": [["Cs", "2a", 0, 0, 0], ["Cs", "4g", 0, 0.3364, 0], ["Ce", "2d", 0, 0.5, 0.5], ["Y", "4h", 0, 0.167, 0.5], ["Te", "4i", 0.2218, 0, 0.6923], ["Te", "8j", 0.2358, 0.3289, 0.6938]], "relaxed_in": "r²SCAN+rVV10", "before_relaxation": {"source": "a calculated one from the Alexandria database", "space_group": "C2/m", "cell": {"a": 7.998, "b": 13.851, "c": 9.312, "beta": 106.66}, "sites": [["Cs", "2a", 0, 0, 0], ["Cs", "4g", 0, 0.335, 0], ["Ce", "2d", 0, 0.5, 0.5], ["Y", "4h", 0, 0.1668, 0.5], ["Te", "4i", 0.2218, 0, 0.6906], ["Te", "8j", 0.2346, 0.3292, 0.6913]]}}, "notes_on_the_results": {"notes": ["Another state ties with parallel spins, which are shown by convention.", "Through its 6 Te, Ce shares edges with 6 Y. Through its 6 Te, Y shares edges with 3 Ce and 3 Y. That count leaves out Cs.", "The magnetic order is undecided, since the lowest states are too close to rank with confidence. The spins lie 7.9 Å or more apart and hardly couple, so they would be paramagnetic at all but the lowest temperatures.", "The band gap is direct, at the zone-boundary point k = (0, 1, 0). Both edges of the gap belong to the majority spin. Here k is in the reciprocal axes of the conventional cell.", "Beside the open 4f shell of trivalent Ce, the gap in r²SCAN+rVV10 usually opens at the 4f levels, and one of this size was typically a third of HSE06's in our tests."]}, "run_times": {"relaxation_and_ground_state": ["The learned potential PET-MAD, first guess at the structure, which DFT may not use (12 atoms): 15 s on 4 vCPUs (Intel Xeon).", "r²SCAN+rVV10 single point, 6 runs (12 atoms, spin-polarised): from 49 s (16 k-points, light settings) to 1.9 min (3×3×3 k-mesh) on 4 vCPUs (Intel Xeon), summing to 7.0 min.", "r²SCAN+rVV10 single point, 3 runs (24 atoms, spin-polarised, light settings): from 21 s to 38 s (both of those: 9 k-points) on 16 vCPUs (Intel Xeon), summing to 86 s.", "r²SCAN+rVV10 relaxation, 3 runs (12 atoms, spin-polarised): from 3.2 min (45 k-points, 6 steps) to 4.0 min (96 k-points, 2 steps) on 16 vCPUs (Intel Xeon), summing to 11 min.", "r²SCAN+rVV10 single point (12 atoms, 16 k-points, light settings): 12 s on 4 vCPUs (Intel Xeon).", "r²SCAN+rVV10 single point, 2 runs (24 atoms, spin-polarised, light settings): 24 s (8 k-points) and 27 s (12 k-points) on 16 vCPUs (Intel Xeon).", "r²SCAN+rVV10 relaxation (24 atoms, 48 k-points, spin-polarised, 2 steps): 1.8 min on 16 vCPUs (Intel Xeon).", "r²SCAN+rVV10 single point with band energies, 3 runs (12 atoms, spin-polarised): from 79 s (24 k-points, bands at 13 k-points) to 2.8 min (96 k-points, bands at 24 k-points) on 16 vCPUs, summing to 5.4 min.", "r²SCAN+rVV10+SOC single point with band energies (12 atoms, 24 k-points, bands at 13 k-points): 4.1 min on 16 vCPUs (Intel Xeon).", "Together these used 7.1 vCPU-hours."]}}